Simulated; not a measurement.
{"property": "adsorption energy", "adsorbate": "pyridine", "adsorbate_name": "pyridine", "adsorbate_formula": "C5H5N", "surface": "bare Ru(0001)", "series": ["Adsorption of aromatic rings on bare Ru(0001), changing the ring", "Adsorption of pyridine on the close-packed faces of bare metals, changing the metal", "Adsorption of pyridine on the metals, nitrides and oxides that meet in selective deposition, changing the surface", "Adsorption of pyridine on Ru(0001), changing how the surface is ended"], "definition": "The energy of the slab with one adsorbate, less those of the relaxed clean slab and the free adsorbate, so that a negative one means binding. It has no zero-point, thermal or spin–orbit term.", "method": "Plane-wave PAW DFT, with a dipole correction and Gaussian smearing of 0.2 eV, extrapolated to none. r²SCAN+rVV10 relaxed the slabs at a cutoff of 570 eV with a shifted 2×2 mesh, and their energies are single points with a shifted 3×3 mesh. rev-vdW-DF2 and vdW-DF2 each relaxed the lowest structure and its references again, with no search of its own (so a looser form may be lower in it) and with the slab scaled to its own lattice, at 510 eV (570 for vdW-DF2). The free adsorbate is in a box, at Γ with 0.01 eV of smearing, relaxed from a conformer that the learned potential OrbMol chose. The DFT code's cutoffs are the middle of a smooth edge, and its single points have its search for lower electronic states. The slab's runs have no spin.", "slab": "The slab was cut from the bulk crystal, with 4 atomic layers. The lowest 2 are held at the bulk's places. Its cell has 64 Ru, and one adsorbate on one side, which is 0.99 per nm².", "search": "The learned potential PET-MAD with D3 and another learned potential proposed poses from 240 starts and 86 further moves. DFT took a few steps in 9 trials, and went on to relax 2. The search was for the whole molecule, and didn't look for its reactions, whose products may lie much lower. Starts were put in contact, so a barrier may lie between the gas and a structure here.", "known_errors": "Against 16 measured energies of NH₃ and small organic molecules on Cu, Ag, Au and Pt, r²SCAN+rVV10 failed our check. It missed them by 0.22 eV on average (31% of their mean), always binding too strongly, and changes between like cases by 0.22 eV (42%). The other methods' errors in the energies were 11% in rev-vdW-DF2, 34% in vdW-DF2 and 55% in RPBE (4 cases). Against the RPA on its own structures, on Cu, Ru, Mo and TiN, r²SCAN+rVV10 bound molecules more strongly by 0.42 eV on average (44%, in 38 cases), and atoms and radicals by 0.45 eV (12%, in 17). rev-vdW-DF2 did so by 21% and 13%. In 70 random cases, two searches that were at least as thorough as this one differed by over 0.05 eV in five (by up to 1.2 eV, or about 50%), and in a sixth only one of them found a minimum with the molecule whole. So a lower structure is missed in a few per cent or more. In 25 cases, 1.3 to 2 times the area moved the energy by 0.02 eV on average (1%), and 0.19 at most. On ten metallic faces two more held layers moved CO's and O's energies by 0.06 eV on average (2%), and by 0.13 at most.", "adsorption_energy_eV": {"r²SCAN+rVV10": -2.79, "rev-vdW-DF2": -2.45, "vdW-DF2": -0.81}, "agreement": "The 3 functionals agree on the sign. They span 1.98 eV, or 71% of r²SCAN+rVV10's value.", "log10_of_the_desorption_rate_per_s": {"about": "Only an estimate, which takes the binding energy for the barrier. Its prefactor of 1e16 per second is assumed, and could be off by two or three powers of ten. Each 0.1 eV of error in the energy is about another, and r²SCAN+rVV10 mostly binds too strongly, so the true rate is probably higher, and may lie outside the range. A reaction may come first.", "150 °C": {"r²SCAN+rVV10": -17, "range_over_the_functionals": [-17, 6]}, "300 °C": {"r²SCAN+rVV10": -9, "range_over_the_functionals": [-9, 9]}}, "in_r²SCAN+rVV10": {"geometry": {"about": "A bond here is a distance within 0.4 Å of the sum of two covalent radii, or 0.3 Å with H.", "binding": "Its N is bonded to 1 Ru of the surface; 4 of its C are each bonded to 1 Ru of the surface.", "bonds_to_the_surface": {"adsorbate N (which had bonds to 2 C) to surface Ru": {"ang": [2.08], "bond_index_ICOBI": [0.41]}, "adsorbate C (which had bonds to 2 C and 1 H) to surface Ru": {"ang": [2.15, 2.15], "bond_index_ICOBI": [0.39, 0.4]}, "adsorbate C (which had bonds to 1 C, 1 H and 1 N) to surface Ru": {"ang": [2.48, 2.48], "bond_index_ICOBI": [0.18, 0.18]}}, "height_of_its_lowest_C_over_the_outermost_Ru_ang": 2.06, "its_most_changed_bonds_free_and_adsorbed_ang": {"C–C": [[1.388, 1.441], [1.388, 1.435], [1.389, 1.432], [1.389, 1.431]], "C–N": [[1.334, 1.382], [1.334, 1.382]], "C–H": [[1.083, 1.093], [1.086, 1.096], [1.086, 1.094], [1.083, 1.084]]}, "largest_move_in_the_slab_but_for_H_ang": {"Ru": 0.08}, "shortest_distance_to_its_periodic_images_ang": 6.47}, "parts_of_the_energy_eV": {"straining_the_slab": 0.18, "straining_the_adsorbate": 0.92, "between_its_periodic_images_without_the_slab": 0.0, "joining_the_two_in_those_shapes": -3.89}, "rVV10's_term_within_the_whole_eV": -0.72, "bader_charges_e": {"net_on_the_adsorbate's_atoms": -0.53, "at_its_closest_bonds_before_and_after": {"adsorbate N (which had bonds to 2 C)": [-1.24, -1.13], "adsorbate C (which had bonds to 2 C and 1 H)": [-0.02, -0.11], "adsorbate C (which had bonds to 1 C, 1 H and 1 N)": [0.58, 0.33], "surface Ru": [-0.06, 0.2]}}, "dipole_of_the_free_adsorbate_debye": 2.27, "work_function_clean_and_covered_eV": [5.15, 4.28], "d_band_centre_of_the_clean_site_from_the_fermi_level_eV": {"Ru": -1.59}, "other_relaxed_structures": [{"binding": "5 of its C are each bonded to 1 Ru of the surface; its N is bonded to 1 Ru of the surface.", "closest_bonds": ["adsorbate C (which had bonds to 1 C, 1 H and 1 N) to surface Ru, 2.15 Å", "adsorbate C (which had bonds to 1 C, 1 H and 1 N) to surface Ru, 2.15 Å"], "energy_from_the_same_zero_eV": -2.64}], "structure": {"about": "In Å, from the slab's nearest atom, with z along the outward normal.", "cell_ang": [[10.788, 0.0, 0.0], [-5.394, 9.343, 0.0], [0.0, 0.0, 27.0]], "adsorbate": ["C 2.67 1.61 2.10", "C 1.41 2.31 2.20", "C 0.22 1.53 2.05", "N 0.21 0.14 2.07", "C 1.43 -0.50 2.06", "C 2.69 0.18 2.18", "H 3.57 2.15 2.38", "H 1.36 3.30 2.62", "H -0.74 1.99 2.29", "H 1.38 -1.57 2.31", "H 3.54 -0.33 2.61"], "nearest_atoms_of_the_slab": ["Ru 0.00 0.00 0.00", "Ru 1.39 2.40 0.05", "Ru 2.76 0.00 0.03", "Ru -1.34 2.38 -0.01", "Ru 4.12 2.38 0.00", "Ru 1.38 -2.36 -0.01", "Ru 5.46 0.01 -0.03", "Ru 0.03 4.73 -0.03", "Ru 2.74 4.73 -0.03", "Ru 4.11 -2.33 -0.03", "Ru -2.70 0.02 -0.03", "Ru -1.34 -2.33 -0.03"]}}, "as_the_other_functionals_relaxed_it": {"rev-vdW-DF2": {"lattice_longer_by_percent": 0.5, "bond_from_its_N_to_Ru_ang": 2.08}, "vdW-DF2": {"lattice_longer_by_percent": 3.6, "binding": "Its N is bonded to 1 Ru of the surface; 2 of its C are each bonded to 1 Ru of the surface.", "bond_from_its_N_to_Ru_ang": 2.22}}, "orbital_levels_from_the_vacuum_eV": {"about": "An empty level within 1.2 eV of the vacuum is left out.", "r²SCAN+rVV10": {"free_adsorbate": {"highest_filled": -6.22, "lowest_empty": -1.66}}}, "runs_below": "They are those on the slab with its adsorbate, and any that ran out of memory. The references' had like inputs, and are left out with their warnings. The first steps were stopped after six on purpose, which the DFT code can call a failure.", "run_times": ["relaxations with a learned potential, and not DFT, 2 runs (75 atoms): 2 to 28 s each on one shared H100.", "anneals by molecular dynamics, and relaxations with a learned potential, and not DFT (75 atoms): 37 s on one shared H100.", "search for poses with the learned potential PET-MAD-S 1.6.0 and D3 (75 atoms): 751 s on 16 vCPUs (AMD EPYC).", "r²SCAN+rVV10 first steps from several poses in the DFT code, 3 runs (75 atoms): 166 to 620 s each on 8 vCPUs (AMD EPYC).", "r²SCAN+rVV10 relaxation (75 atoms): 164 s on 8 vCPUs (AMD EPYC).", "r²SCAN+rVV10 single point, 2 runs (75 atoms): 301 to 592 s each on 8 vCPUs (AMD EPYC).", "rev-vdW-DF2 relaxation (75 atoms): 121 s on 8 vCPUs (AMD EPYC).", "rev-vdW-DF2 single point (75 atoms): 95 s on 8 vCPUs (AMD EPYC).", "vdW-DF2 relaxation (75 atoms): 375 s on 8 vCPUs (AMD EPYC).", "vdW-DF2 single point (75 atoms): 88 s on 8 vCPUs (AMD EPYC)."]}